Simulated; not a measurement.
{"series": "Adatoms on Ru(0001) with a quarter monolayer of S", "what_changes": "the adatom", "about": "These values are gathered from the members' own records, and the series may have further members that aren't given here. A pair of members is compared in the methods that have both. The methods disagree on it if two put it in opposite orders, each by more than any stated margin, and it's otherwise too close to tell if one is within that margin. Signs are counted likewise. A percentage is null where the mean size is within the margin. Agreement between methods doesn't show that they're right.", "quantities": [{"quantity": "barrier for hopping, in the easiest direction, in eV", "methods_and_checks": ["Plane-wave PAW in the DFT code. Sites and paths were searched on a learned potential that was corrected to each member's first method, and were converged in every semilocal one, while any hybrid's values are single points. A barrier for hopping is the highest saddle on the lowest route that was found from the adatom's lowest site to a copy of it, less that site's energy. On flat faces, mostly of metals, r²SCAN+rVV10's barriers have a median error of 26% against 87 measurements, which misses our mark of 20%. No strained, capped, alloyed or partly covered metal was among them."], "members": [{"member": "Co", "r²SCAN+rVV10": 0.368, "PBEsol": 0.407, "RPBE": 0.313}, {"member": "Cu", "r²SCAN+rVV10": 0.235, "PBEsol": 0.22, "RPBE": 0.252}, {"member": "Mo", "r²SCAN+rVV10": 0.943, "PBEsol": 0.882, "RPBE": 0.824}, {"member": "Ru", "note": "Its own record lists a doubt.", "r²SCAN+rVV10": 0.632, "PBEsol": 0.716, "RPBE": 0.599}, {"member": "W", "r²SCAN+rVV10": 1.034, "PBEsol": 0.966, "RPBE": 0.922}], "agreement": {"margin": 0.02, "all methods": {"on_each_member's_sign": {"agree": 5, "disagree": 0}, "on_each_pair's_order": {"agree": 10, "disagree": 0}}, "PBEsol against r²SCAN+rVV10": {"on_each_member's_sign": {"agree": 5, "disagree": 0}, "on_each_pair's_order": {"agree": 10, "disagree": 0}, "mean_difference": -0.0042, "mean_absolute_difference_as_percent_of_the_mean_size": 8.3, "mean_absolute_difference_in_changes_between_members_as_percent_of_their_mean_size": 18.6}, "RPBE against r²SCAN+rVV10": {"on_each_member's_sign": {"agree": 5, "disagree": 0}, "on_each_pair's_order": {"agree": 10, "disagree": 0}, "mean_difference": -0.0604, "mean_absolute_difference_as_percent_of_the_mean_size": 10.5, "mean_absolute_difference_in_changes_between_members_as_percent_of_their_mean_size": 16.2}}}, {"quantity": "adsorption energy, in eV", "methods_and_checks": ["Plane-wave PAW in the DFT code. Sites and paths were searched on a learned potential that was corrected to each member's first method, and were converged in every semilocal one, while any hybrid's values are single points. An adsorption energy is from the clean slab and the free atom, and is negative where the atom binds. Against 26 measured adsorption energies of metal atoms, nearly all on metals, r²SCAN+rVV10's median error is 26% (0.53 eV; always guessing the measured median gives 15%), and it binds too strongly in 21. That misses our mark of 10%."], "members": [{"member": "Co", "r²SCAN+rVV10": -3.901, "PBEsol": -4.616, "RPBE": -3.241}, {"member": "Cu", "r²SCAN+rVV10": -3.402, "PBEsol": -3.364, "RPBE": -2.481}, {"member": "Mo", "r²SCAN+rVV10": -4.889, "PBEsol": -5.96, "RPBE": -4.572}, {"member": "Ru", "note": "Its own record lists a doubt.", "r²SCAN+rVV10": -5.016, "PBEsol": -6.036, "RPBE": -4.424}, {"member": "W", "r²SCAN+rVV10": -6.569, "PBEsol": -7.38, "RPBE": -5.979}], "agreement": {"margin": 0.02, "all methods": {"on_each_member's_sign": {"agree": 5, "disagree": 0}, "on_each_pair's_order": {"agree": 9, "disagree": 1}}, "PBEsol against r²SCAN+rVV10": {"on_each_member's_sign": {"agree": 5, "disagree": 0}, "on_each_pair's_order": {"agree": 10, "disagree": 0}, "mean_difference": -0.716, "mean_absolute_difference_as_percent_of_the_mean_size": 15.4, "mean_absolute_difference_in_changes_between_members_as_percent_of_their_mean_size": 33.9}, "RPBE against r²SCAN+rVV10": {"on_each_member's_sign": {"agree": 5, "disagree": 0}, "on_each_pair's_order": {"agree": 9, "disagree": 1}, "mean_difference": 0.616, "mean_absolute_difference_as_percent_of_the_mean_size": 13.0, "mean_absolute_difference_in_changes_between_members_as_percent_of_their_mean_size": 17.2}}}]}